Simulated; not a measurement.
{"formula": "Tl2Pb2Te3", "space_group": "C2/m", "property": "relaxed structure and formation energy", "method": {"name": "r²SCAN+rVV10", "program": "dft"}, "notes": ["A learned potential took the relaxation's first steps, and DFT finished it. No distortion of lower symmetry was looked for, except any that an order of spins or orbitals brings, so the crystal may be unstable against one.", "The values with spin–orbit coupling rest on a further run, with no atom moved. All the others leave it out. In our tests on four compounds of Pb, formation energies lay 0.12 eV per atom below measured enthalpies on average without the coupling, and 0.03 below with it.", "The hull is built from a list of measured and predicted phases of these elements, in the same method. Most of those were relaxed by a learned potential and then loosely by DFT, which in a few left the potential's cell as it was.", "Without spin–orbit coupling, which lowers free atoms of Tl, Pb, Bi and Po, the cohesive energy is too high.", "A label such as Te1 counts that element's sites, in the structure's order.", "The formation energy is relative to hcp Tl, fcc Pb and trigonal Te.", "Our list of phases has no other structure of this formula, so none was compared.", "Its two gaps alone don't show whether spin–orbit coupling has inverted the bands.", "Without spin–orbit coupling, the gap in r²SCAN+rVV10 of a compound of Pb, Bi or Po can be far wider than the real one, as it is in PbTe and Bi₂Te₃.", "With spin–orbit coupling a gap in r²SCAN+rVV10 is usually too narrow, unless the bands are inverted, so it needn't be nearer the real one than the gap without."], "values": {"formation_energy_eV_per_atom": -0.369, "energy_above_hull_meV_per_atom": 66, "cohesive_energy_eV_per_atom": 3.0, "band_gap_eV": 0.72, "gap_is_direct": false, "least_direct_gap_eV": 1.0, "density_g_per_cm3": 8.12, "volume_Å3_per_atom": 35.24, "magnetic_order": "none", "formation_energy_with_spin_orbit_eV_per_atom": -0.299, "band_gap_with_spin_orbit_eV": 0.31, "least_direct_gap_with_spin_orbit_eV": 0.48, "dimensions_of_bonding": 3, "is_polar": false, "nearest_neighbours_Å": {"Pb–Te": 2.99, "Tl–Te": 3.19}, "neighbours": {"Tl": "4 Te (2 at 3.19, 1 at 3.29 and 1 at 3.49 Å) and 1 Tl at 3.39 Å [TlTe₄, all to one side, with angles of 79, 87, 93 and 159°]", "Pb": "5 Te (1 at 2.99, 2 at 3.25 and 2 at 3.27 Å) [PbTe₅ square pyramid]", "Te1": "4 Pb at 3.25 Å and 2 Tl at 3.29 Å", "Te2": "3 Pb (1 at 2.99 and 2 at 3.27 Å) and 3 Tl (2 at 3.19 and 1 at 3.49 Å)"}, "shortest_distances_of_other_pairs_Å": {"Tl–Pb": 3.9}, "lowest_mixture_of_other_formulas": [{"formula": "Tl4PbTe3", "space_group": "I4/mcm", "share_of_atoms": 0.571, "formation_energy_eV_per_atom": -0.394, "structure_is_from": "the Materials Project"}, {"formula": "PbTe", "space_group": "Fm-3m", "share_of_atoms": 0.429, "formation_energy_eV_per_atom": -0.489, "structure_is_from": "the Materials Project"}], "energy_above_that_mixture_meV_per_atom": 66}, "structure": {"cell": {"a": 15.307, "b": 4.617, "c": 6.982, "beta": 91.23}, "sites": [["Tl", "4i", 0.1034, 0, 0.4173], ["Pb", "4i", 0.3651, 0, 0.1368], ["Te", "2a", 0, 0, 0], ["Te", "4i", 0.2765, 0, 0.7513]], "relaxed_in": "r²SCAN+rVV10", "before_relaxation": {"source": "a calculated one from the Alexandria database", "space_group": "C2/m", "cell": {"a": 15.445, "b": 4.689, "c": 7.405, "beta": 91.31}, "sites": [["Tl", "4i", 0.1051, 0, 0.4018], ["Pb", "4i", 0.3629, 0, 0.1103], ["Te", "2a", 0, 0, 0], ["Te", "4i", 0.27, 0, 0.7463]]}}, "notes_on_the_results": {"notes": ["Through its 4 Te, Tl shares edges with 2 Tl and 3 Pb, and corners with 3 Tl (Tl–Te–Tl 93 to 180°) and 7 Pb. Through its 5 Te, Pb shares edges with 3 Tl and 5 Pb, and corners with 7 Tl and 2 Pb (Pb–Te–Pb 180°).", "No moments survive from a start with parallel spins.", "The band gap is indirect, from Γ to the zone-boundary point k = (0.5, 0.5, −0.5). The least direct gap lies at the zone-boundary point k = (1, 0, −0.5). Here k is in the reciprocal axes of the conventional cell."], "on_the_method": {"known_error": "On compounds with a large volume per atom in our tests, it missed measured formation enthalpies by 0.06 eV per atom and volumes by 1.7% on average. Its competing phases and elements may have used any of our builds. Put on one zero, their energies agreed within 0.13 meV per atom in nine of ten, but about one magnetic run in fifty ended in another state."}}, "run_times": {"relaxation_and_ground_state": ["The learned potential PET-MAD, first guess at the structure, which DFT may not use (7 atoms): 10 s on 4 vCPUs (AMD EPYC).", "r²SCAN+rVV10 single point, 2 runs (7 atoms, 48 k-points): 12 s and 17 s (spin-polarised) on 4 vCPUs (Intel Xeon).", "r²SCAN+rVV10 relaxation, 2 runs (7 atoms): 15 s (48 k-points, 9 steps) and 28 s (162 k-points, 6 steps) on 16 vCPUs (Intel Xeon).", "r²SCAN+rVV10 single point with band energies, 2 runs (7 atoms, 120 k-points): 8 s (bands at 65 k-points) and 14 s (bands at 158 k-points) on 16 vCPUs (Intel Xeon).", "r²SCAN+rVV10+SOC single point with band energies, 2 runs (7 atoms, 48 k-points): 10 s (bands at 10 k-points) and 12 s (with a search for the band edges over many further k-points) on 16 vCPUs (Intel Xeon).", "Together these used 26 vCPU-minutes."]}}